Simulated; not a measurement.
{"material": "amorphous Sb₁₇Ga₇Se₆₀.₈Te₁₅.₂", "family": "chalcogenide glasses", "design": {"Ge": 0, "As": 0, "Sb": 17, "Si": 0, "Ga": 7, "chalcogens": {"Se": 80, "Te": 20}}, "nominal_atomic_percent": {"Sb": 17, "Ga": 7, "Se": 60.8, "Te": 15.2}, "method": "One small cell of this glass, which a learned potential quenched from the melt. r²SCAN-D3 in the DFT code relaxed the atoms without spin, in a cell whose volume the potential had set, and HSE06 was run on the result. A gap lies between a cell's highest filled and lowest empty levels at Γ. The gap without tail states leaves about four orbitals per hundred atoms out of each band. The formation energy is from the elements' crystals, with no correction. The quench is many orders of magnitude faster than any real melt's, and the glass has no hydrogen or pores, so a deposited film may be denser or lighter. This composition may crystallise or unmix when it is really melted. In tests r²SCAN-D3 lowered the potential's resting cells by 20 to 75 meV/atom, so the potential's structures are approximate. No glass with Sb and without Ge was compared with measurements. In such selenides this potential has given Sb four Se at 2.72 Å, where measured Ge–Ga–Sb–Se glasses have three at 2.58 Å, so this network may be its artefact.", "check_against_measurements": "None of these values has been checked against measurements.", "atoms_in_the_cell": {"Ga": 6, "Sb": 14, "Se": 49, "Te": 12}, "shows_crystalline_order": false, "formation_energy_ev_per_atom": -0.148, "relaxation": {"converged": true, "steps": 29, "energy_change_ev": -4.079, "largest_force_left_ev_per_angstrom": 0.047}, "structure_from_the_learned_potential": {"cubic_cell_side_angstrom": 13.533, "positions_angstrom": {"Ga": [[2.685, 11.719, 2.175], [8.525, 8.819, 3.68], [4.002, 9.666, 5.606], [5.605, 8.013, 2.968], [12.006, 4.576, 6.409], [6.579, 7.445, 6.566]], "Sb": [[11.28, 1.565, 3.401], [3.754, 1.948, 6.499], [4.497, 7.615, 9.477], [3.785, 0.053, 10.236], [0.8, 2.751, 8.689], [9.91, 3.098, 0.343], [11.544, 4.377, 10.854], [8.17, 6.684, 10.274], [0.86, 11.151, 6.101], [11.43, 10.502, 3.669], [7.058, 13.261, 6.974], [7.5, 1.895, 4.154], [5.142, 11.059, 13.394], [1.06, 8.706, 11.166]], "Se": [[2.394, 9.517, 7.406], [8.516, 6.543, 7.704], [5.75, 1.818, 12.431], [6.345, 13.09, 4.413], [12.37, 10.961, 8.006], [4.16, 13.197, 0.939], [3.368, 3.188, 8.763], [1.218, 13.245, 9.613], [10.231, 3.381, 7.492], [1.184, 1.528, 6.258], [0.412, 3.597, 11.322], [7.348, 9.18, 10.567], [1.0, 4.42, 1.271], [2.271, 6.57, 10.284], [6.2, 9.803, 6.582], [13.149, 3.7, 4.406], [7.494, 4.246, 13.292], [7.97, 0.768, 1.389], [9.317, 11.39, 12.924], [5.818, 5.646, 10.575], [0.022, 9.235, 4.539], [12.202, 7.884, 10.428], [3.547, 7.904, 4.079], [9.482, 3.711, 3.071], [4.294, 12.924, 7.756], [9.706, 13.1, 2.414], [0.365, 12.316, 1.805], [4.572, 6.339, 7.224], [6.7, 10.105, 2.787], [5.505, 7.007, 0.797], [3.909, 3.391, 12.408], [0.177, 7.763, 13.443], [10.284, 2.201, 11.346], [6.808, 2.356, 6.794], [0.238, 5.191, 7.839], [0.018, 13.452, 3.839], [7.665, 13.497, 9.721], [7.834, 13.178, 12.615], [10.395, 8.642, 2.146], [10.955, 6.453, 5.287], [12.244, 1.942, 1.051], [7.315, 6.733, 4.286], [11.113, 5.334, 13.233], [9.613, 9.962, 5.466], [4.018, 11.115, 11.023], [12.965, 11.383, 12.374], [3.289, 11.814, 4.55], [9.688, 13.504, 5.968], [3.181, 9.737, 0.931]], "Te": [[5.352, 3.163, 2.765], [8.021, 6.62, 0.473], [2.514, 2.396, 0.759], [11.104, 1.006, 7.756], [6.677, 2.265, 10.007], [12.301, 5.842, 3.214], [2.239, 6.58, 0.784], [10.733, 11.472, 10.785], [8.735, 10.438, 8.877], [0.345, 0.17, 11.966], [12.281, 8.428, 7.969], [3.852, 4.324, 4.677]]}}, "structure_relaxed_by_dft": {"cubic_cell_side_angstrom": 13.533, "positions_angstrom": {"Ga": [[2.737, 11.539, 2.372], [8.647, 8.91, 3.651], [4.053, 8.592, 6.302], [5.779, 8.046, 2.877], [12.344, 4.677, 6.405], [6.883, 7.46, 6.601]], "Sb": [[11.572, 1.481, 3.431], [3.662, 1.708, 6.661], [4.631, 7.549, 9.587], [3.595, 13.453, 10.245], [0.793, 2.944, 8.655], [9.979, 3.145, 0.468], [11.712, 4.647, 10.941], [8.232, 6.341, 10.398], [1.098, 11.003, 5.861], [11.536, 10.492, 3.371], [7.191, 0.08, 6.877], [6.977, 2.825, 4.529], [5.067, 10.761, 13.338], [1.027, 8.673, 10.692]], "Se": [[2.03, 9.112, 7.406], [8.684, 6.556, 7.856], [5.577, 1.581, 11.655], [6.304, 0.377, 4.268], [12.012, 11.334, 8.438], [4.432, 13.096, 1.2], [3.373, 2.896, 8.982], [1.069, 13.085, 9.579], [10.509, 3.637, 7.568], [0.987, 1.54, 6.458], [0.519, 3.61, 11.743], [7.504, 8.842, 10.99], [0.851, 4.251, 0.482], [2.439, 6.507, 10.441], [6.131, 9.725, 6.754], [13.377, 3.584, 4.423], [7.424, 4.073, 0.019], [8.352, 0.832, 1.327], [9.105, 11.127, 13.169], [5.794, 5.524, 10.665], [0.174, 9.314, 4.115], [12.165, 7.839, 10.004], [3.566, 7.982, 3.962], [9.823, 4.121, 3.011], [4.118, 12.891, 7.772], [9.937, 12.955, 2.182], [0.627, 12.539, 1.749], [4.731, 6.359, 7.194], [6.782, 10.188, 2.815], [5.456, 7.198, 0.641], [3.983, 2.88, 12.737], [13.511, 7.849, 12.996], [10.47, 2.265, 11.301], [6.625, 2.657, 7.149], [0.674, 5.32, 7.703], [0.155, 13.412, 3.882], [7.791, 0.223, 9.698], [7.617, 12.799, 12.957], [10.484, 8.462, 2.113], [11.432, 6.619, 5.283], [12.359, 1.88, 1.027], [7.445, 6.812, 4.259], [11.056, 5.467, 13.295], [9.814, 10.181, 5.332], [4.151, 10.971, 10.908], [12.585, 11.005, 12.215], [3.362, 11.538, 4.652], [9.601, 0.385, 5.81], [2.932, 9.727, 0.848]], "Te": [[4.647, 3.77, 3.061], [7.917, 6.548, 0.33], [2.508, 1.16, 0.576], [11.052, 1.161, 7.718], [8.006, 2.621, 10.525], [12.012, 5.483, 3.122], [1.851, 6.632, 0.616], [10.44, 11.644, 10.738], [8.35, 10.292, 9.186], [13.432, 13.326, 11.806], [11.476, 8.986, 7.758], [2.922, 5.426, 4.265]]}}, "run_times": ["a learned potential's quench at 0.5 K/ps in LAMMPS, 4 melts to a run, 4 runs (400 to 401 atoms): 4,272 to 9,099 s each on 4 vCPUs (AMD EPYC).", "a learned potential's quench of 6 small cells in LAMMPS (81 atoms): 324 s on 4 vCPUs (AMD EPYC).", "r²SCAN-D3 relaxation, 6 runs (77 to 81 atoms): 365 to 528 s each on 16 vCPUs (Intel Xeon).", "r²SCAN-D3 single point, 6 runs (77 to 81 atoms): 15 to 23 s each on 16 vCPUs (Intel Xeon).", "HSE06 single point, 6 runs (77 to 81 atoms): 50 to 72 s each on 16 vCPUs (Intel Xeon)."]}